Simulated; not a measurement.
{"formula": "Li2NpO4", "space_group": "Imma", "property": "band gap", "method": {"name": "HSE06, without phonons or spin–orbit coupling", "program": "dft", "known_error": "We have no test on such magnets, and in our tests on four magnetic dioxides of actinides HSE06 missed the measured gap by 0.3 eV on average."}, "notes": ["Whether the gap is direct is judged in the zone of the magnetic cell, which is twice as large as the crystal's primitive cell and folds its bands.", "Spin–orbit coupling, which is left out, splits a partly filled f shell, and may change this gap markedly.", "The remaining notes are on the crystal's structure and ground state.", "A partly filled 5f shell has several states in r²SCAN, and a calculation can end in one that is up to 0.1 eV per atom above the lowest, with another gap and another ranking of the magnetic orders.", "The ground state's moments on neptunium are the spins alone, without the orbital moments that spin–orbit coupling brings. The real moments on neptunium, and their order, may be quite different, or they may vanish.", "r²SCAN puts the filled 5f levels of neptunium too high and the empty ones too low, so the real gap may be much wider than r²SCAN's, as it was by 1.5 to 2 eV in our tests of three dioxides.", "r²SCAN can choose the wrong magnetic order, or give one to a crystal that really has none."], "caution": "The crystal's structure or ground state is in some doubt; see the notes after the results.", "structure": {"cell": {"a": 6.012, "b": 6.933, "c": 8.012}, "sites": [["Li", "4c", 0.25, 0.25, 0.25], ["Li", "4e", 0, 0.25, 0.6276], ["Np", "4a", 0, 0, 0], ["O", "8h", 0, 0.0163, 0.2342], ["O", "8i", 0.2197, 0.25, 0.9991]], "relaxed_in": "r²SCAN", "starting_structure": "a calculated one from the Open Quantum Materials Database"}, "values": {"band_gap_eV": 3.46, "gap_type": "direct", "least_direct_gap_eV": 3.46, "band_gap_with_spin_orbit_eV": null}, "ground_state": {"method": "r²SCAN", "program": "dft", "energy_above_hull_meV_per_atom": 41, "band_gap_eV": 1.49, "band_gap_with_spin_orbit_eV": 1.21, "magnetic_order": "antiferromagnetic"}, "notes_on_the_results": {"notes": ["HSE06 with spin–orbit coupling isn't set up here for magnets. The change that the coupling makes in r²SCAN would leave a gap of 3.17 eV, but what it does to this partly filled shell there needn't hold in HSE06.", "The remaining notes are on the crystal's structure and ground state.", "The crystal lies 41 meV per atom above another structure of this formula, one built by analogy with a form of Li₂UO₄, in space group Pnma."]}, "run_times": {"this_property": ["HSE06 single point with band energies, 2 runs (28 atoms, 24 k-points, bands at 4 k-points, spin-polarised): 5.6 to 7.0 min each on 16 vCPUs (Intel Xeon).", "PBEsol+U single point, 2 runs (28 atoms, 8 k-points, spin-polarised): 15 to 20 s each on 4 vCPUs (Intel Xeon).", "PBEsol+U search for the lowest filling of the orbitals (28 atoms, 8 k-points, spin-polarised, light settings): 18 s on 4 vCPUs (Intel Xeon).", "Together these used 3.4 vCPU-hours."]}}